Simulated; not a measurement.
{"formula": "Mn2Co6C", "space_group": "Fm-3m", "property": "Bader charges", "method": {"name": "r²SCAN, with Bader's analysis of the density", "program": "our DFT code", "known_error": "In our tests on over 100 crystals, our DFT code's and VASP's mean charges of an element differed by 0.01 e in the median, and by about 0.3 e at most, in perchlorates, where our DFT code's match a calculation with all the electrons."}, "notes": ["A Bader charge is not an oxidation state: in a salt it's usually smaller, and in an alloy it also counts how the atoms share the space.", "Our own script averages the atoms' charges, and gives any maximum of the density on a bond between two like atoms of a non-metal or metalloid to those atoms.", "Electrons between the atoms, as in an electride, count as an atom's unless the density has a maximum there.", "The remaining notes are on the crystal's structure and ground state.", "r²SCAN puts the magnetic metals Cr, Fe and Co too low in energy beside many of their compounds, so one that has been made can seem unstable, most of all where that element is among its competing phases.", "r²SCAN can give a metal moments that are too large, or that the real one lacks, and can choose the wrong order."], "structure": {"cell": {"a": 7.263}, "sites": [["Mn", "8c", 0.25, 0.25, 0.25], ["Co", "24e", 0.2576, 0, 0], ["C", "4a", 0, 0, 0]], "relaxed_in": "r²SCAN", "starting_structure": "a calculated one from the Alexandria database"}, "values": {"mean_charges_e": {"Mn": 0.62, "Co": -0.03, "C": -1.06}, "mean_basin_volumes_Å3": {"Mn": 10.7, "Co": 11.2, "C": 7.6}}, "ground_state": {"method": "r²SCAN", "program": "our DFT code", "energy_above_hull_meV_per_atom": 180, "magnetic_order": "ferromagnetic"}, "notes_on_the_results": {"notes": ["The remaining notes are on the crystal's structure and ground state.", "The search of magnetic orders also led to another form, with space group I4/mmm and 10.82 Å³ per atom, which is 12 meV per atom lower, and which the energy above the hull doesn't count."]}, "run_times": {"this_property": ["Our DFT code, r²SCAN single point with Bader charges (9 atoms, 1,024 k-points, spin-polarised): 2.1 min on 4 vCPUs (Intel Xeon)."]}}